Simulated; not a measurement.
{"formula": "La8GeAs3Se4", "space_group": "R-3m", "property": "Bader charges", "method": {"name": "r²SCAN+rVV10, with Bader's analysis of the density", "program": "our DFT code", "known_error": "In our tests on over 100 crystals, our DFT code's and VASP's mean charges of an element differed by 0.01 e in the median, and by about 0.3 e at most, in perchlorates, where our DFT code's match a calculation with all the electrons."}, "notes": ["A Bader charge is not an oxidation state: in a salt it's usually smaller, and in an alloy it also counts how the atoms share the space.", "Our own script averages the atoms' charges, and gives any maximum of the density on a bond between two like atoms of a non-metal or metalloid to those atoms.", "Electrons between the atoms, as in an electride, count as an atom's unless the density has a maximum there."], "structure": {"cell": {"a": 8.691, "c": 21.285}, "sites": [["La", "6c", 0, 0, 0.253], ["La", "18h", 0.1658, 0.8342, 0.0803], ["Ge", "3a", 0, 0, 0], ["As", "9e", 0.5, 0, 0], ["Se", "3b", 0, 0, 0.5], ["Se", "9d", 0.5, 0, 0.5]], "relaxed_in": "r²SCAN+rVV10", "starting_structure": "a calculated one from the Alexandria database"}, "values": {"mean_charges_e": {"La": 1.61, "Ge": -1.89, "As": -1.77, "Se": -1.43}, "mean_basin_volumes_Å3": {"La": 23.3, "Ge": 35.7, "As": 35.0, "Se": 34.2}}, "ground_state": {"method": "r²SCAN+rVV10", "program": "our DFT code", "energy_above_hull_meV_per_atom": 1, "magnetic_order": "none"}, "run_times": {"this_property": ["Our DFT code, r²SCAN+rVV10 single point with Bader charges (16 atoms, 8×8×8 k-mesh): 41 s on 16 vCPUs (AMD EPYC)."]}}